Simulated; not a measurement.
{"formula": "MnAuTe2", "space_group": "R-3m", "property": "electric field gradients and quadrupole couplings", "method": {"name": "r²SCAN+rVV10", "program": "dft", "known_error": "These runs use the DFT code's usual PAW data, as the ground state did."}, "notes": ["The gradients are for atoms at rest. Vzz is the tensor's principal value of largest size. A coupling is the size of eQVzz/h, for the isotope's tabulated quadrupole moment Q (Stone, IAEA, INDC(NDS)-0833, 2021).", "Spin–orbit coupling is left out, which can move the gradients at and beside Au and Te. In our tests it moved some heavy elements' by next to nothing, and Bi's in Bi₂Se₃ by over half.", "The gradients are those of the magnetic state, whose order, uneven filling of the orbitals or slight distortion can give a site a gradient or an asymmetry that the structure's symmetry forbids. Where it makes a site's atoms differ, the largest is given. An NQR line leaves out the hyperfine field of that order, which would split it.", "The remaining notes are on the crystal's structure and ground state.", "r²SCAN+rVV10 can give a metal moments that are too large, or that the real one lacks, and can choose the wrong order."], "caution": "Some of these results are doubtful; see the notes after them.", "values": {"sites": {"Mn": {"Vzz_1e21_V_per_m2": null}, "Au": {"Vzz_1e21_V_per_m2": -41.0, "asymmetry": 0.0, "Vzz_axis": "along c (towards a neighbouring Te)", "isotope": "197Au", "quadrupole_coupling_size_MHz": 543, "highest_NQR_line_MHz": 271}, "Te": {"Vzz_1e21_V_per_m2": 4.82, "asymmetry": 0.0}}}, "structure": {"cell": {"a": 4.003, "c": 24.509}, "sites": [["Mn", "3a", 0, 0, 0], ["Au", "3b", 0, 0, 0.5], ["Te", "6c", 0, 0, 0.3953]], "relaxed_in": "r²SCAN+rVV10", "starting_structure": "a calculated one from the Alexandria database"}, "ground_state": {"method": "r²SCAN+rVV10", "program": "dft", "energy_above_hull_meV_per_atom": 116, "magnetic_order": "antiferromagnetic"}, "notes_on_the_results": {"notes": ["In 10²¹ V/m², Vzz comes out as −0.32 (asymmetry 0.00) at Mn. That isn't given as a value, since it changes much with the k-points.", "By Löwdin's projections in the DFT code, Au's d orbitals hold 9.77 electrons, and dxy + dx²−y² − (dxz + dyz)/2 − dz² is +0.18, with z along the axis of Vzz. These counts move charge from anions to cations, so they compare only between sites with like neighbours, and to about 0.03 electron. A positive imbalance makes Vzz more positive, but uneven p orbitals, which aren't counted, often outweigh it.", "The gradient at Au is less sure than the known error says. Those of linear gold(I) were 11 to 38% too small, and those of square-planar gold(III) up to 1.9 mm/s off, most of all where the measured one is near zero.", "At Te, a coarser mesh of k-points may change the gradient by up to a quarter, or by 0.04 × 10²¹ V/m² where it is small."]}, "run_times": {"this_property": ["r²SCAN+rVV10 single point with electric field gradients (8 atoms, 1,600 k-points, spin-polarised): 51 s on 16 vCPUs (Intel Xeon).", "r²SCAN+rVV10 single point with electric field gradients on a coarser k-mesh as a check, 3 runs (8 atoms, 1,024 k-points, spin-polarised): 54 to 73 s each on 16 vCPUs (Intel Xeon), summing to 3.2 min.", "r²SCAN+rVV10 search for the lowest filling of the orbitals with electric field gradients on a coarser k-mesh as a check (8 atoms, 1,024 k-points, spin-polarised): 74 s on 16 vCPUs (Intel Xeon).", "r²SCAN+rVV10 single point (8 atoms, 1,323 k-points, spin-polarised): 55 s on 16 vCPUs (Intel Xeon).", "Together these used 1.7 vCPU-hours."]}}